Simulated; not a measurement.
{"formula": "Sc6O2N", "space_group": "R-3", "property": "magnetic ground state among collinear orders", "method": {"name": "r²SCAN", "program": "dft", "known_error": "On metals with no moment on V to Ni or in an f shell in our tests, it told rightly whether a magnet has a net moment or is an antiferromagnet in 4 of 7, gave moments to 7 of 18 that have no magnetic order, and made weak magnets' moments several times too large. Its competing phases and elements may have used any of our builds. Put on one zero, their energies agreed within 0.13 meV per atom in nine of ten, but about one magnetic run in fifty ended in another state."}, "notes": ["The moments are spins alone, and a site's is that within a sphere whose radius is about 0.4 of its atom's shortest bond."], "caution": "Some of these results are doubtful; see the notes after them.", "structure": {"cell": {"a": 5.559, "c": 15.983}, "sites": [["Sc", "18f", 0.0098, 0.3555, 0.5837], ["O", "6c", 0, 0, 0.1726], ["N", "3a", 0, 0, 0]], "relaxed_in": "r²SCAN", "starting_structure": "a calculated one from the Alexandria database"}, "values": {"magnetic_order": "antiferromagnetic", "kind_of_order_is_decided_in_this_method": true, "net_moment_μB_per_formula_unit": 0.0, "site_moments_μB": {"Sc": [0.14, -0.14]}, "list_of_orders": [{"order": "the ground state's order", "energy_meV_per_magnetic_atom": -11.8}, {"order": "no moments", "energy_meV_per_magnetic_atom": 0}]}, "ground_state": {"method": "r²SCAN", "program": "dft", "energy_above_hull_meV_per_atom": 101}, "notes_on_the_results": {"notes": ["By their coarse meshes of k-points, the list's energies can be several meV off.", "Spins are parallel out to 3.06 Å, and opposed in all of the Sc–Sc pairs at 3.15 Å and in all at 3.19 Å. The spins form alternating (001) layers, 2.7 Å apart. The pairs that O or N bridges at over 140° are Sc–N–Sc at 4.42 Å (180°), all opposed; and Sc–O–Sc at 4.49 Å (173°), all opposed. Only some starts reach its moments, and DFT often gives such a metal moments that the real one lacks, so this one's may not be real.", "This is the lowest state found from eight collinear starts. The list's distances and energies, per Sc, are from rougher runs with fewer k-points, on the structure relaxed from parallel spins. With the two compared states relaxed and with the full k-points, this state lies 13.7 meV per Sc below the state without moments. The list leaves out further states, from −4.9 up."]}}